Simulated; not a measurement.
{"step": "SiBr3CH3* → SiBr2CH3* + Br*", "face": "Mo(110)", "about": "Part of a network of reactions for the thermal atomic layer deposition of Mo on itself. The slab was cut from the crystal at rev-vdW-DF2's lattice (a = 3.149 Å), and is 6.7 Å thick, with its lowest 50% of atoms held. In rev-vdW-DF2's tests of this slab with Cl, CO and an adatom, a finer k-mesh than the energies' moved an energy of adsorption by up to 0.03 eV (1.5%), a wider cell (where the site was the same) by 0.02 eV (0.8%), and more held layers by 0.02 eV (0.9%), where the percentages are of those energies' mean size. ", "method": "Plane-wave PAW DFT in our DFT code. rev-vdW-DF2 made the structures and vibrations, from starts that learned potentials proposed, and r²SCAN+rVV10, optB88-vdW and RPBE are single points on those structures. optB88-vdW is close kin to rev-vdW-DF2, so their agreement shows little, and RPBE has no dispersion, so it binds large fragments too weakly. A star marks what is adsorbed. Each fragment is alone in its cell on a clean face, where a film that grows is crowded and rough. Energies are electronic, with no zero-point energy unless they say so. The slab is Mo64, with its lowest 32 atoms held, in a cell of 1.12 nm² by 25 Å, with a dipole correction. Its k-mesh is 2×2 shifted for structures and 3×3 for energies, which are extrapolated from a Gaussian smearing of 0.2 eV. Each energy had a search for lower electronic states. rev-vdW-DF2's also tested for a magnet, and the other methods have spin only where it found one. Wavenumbers are with the slab held still, so by the reduced mass the stretch of a bond to one of its atoms is too low, by up to about half where that atom is much the lighter. Reactants and products are each at their lowest found, and apart, from runs that aren't among those timed here. For a metal complex that any cycle doses, a whole silane, H2, O2, O3 and N2O, that is only among the forms in which it lands from the gas. Free molecules and solids were relaxed in rev-vdW-DF2 too, in cells and meshes of their own, and each method has one cutoff for them and the slab. Atoms count as bonded within 1.22 times the sum of their covalent radii plus 0.1 Å, and hollows of different stacking aren't told apart.", "search": "The learned potential PET-MAD began 18 scans and 40 guesses with the bonds half made, and refined the lowest, which it also tried at 24 other places. Another learned potential climbed from 32 copies of the lowest tops. DFT tried 3 of the lowest paths, and a lower one may exist. Moves between sites and conformers are taken to be faster than the step. One calculator jumped between all these structures, which is the likely cause of any warning on its trajectory's energy.", "known_errors": ["Against 15 barriers of small molecules on Ru, Rh, Ir and NiAl, derived from measurements (three are those of functionals that match molecular beams, one of them RPBE), the mean absolute error was 0.41 eV (46% of the mean size) in rev-vdW-DF2, 0.50 (55%) in r²SCAN+rVV10, 0.35 (39%) in optB88-vdW and 0.16 (18%) in RPBE. On average rev-vdW-DF2 put the 7 from the gas 0.56 eV (77%) too low, the 5 splittings on the surface 0.29 eV (31%) too low and the 3 recombinations 0.28 eV (22%) too high. In rev-vdW-DF2, 29 differences between them of over 0.2 eV (0.87 on average) were 58% off, and 86% had the right sign. So rev-vdW-DF2 missed our pass mark (0.2 eV and 25%, with differences under 50% off and 85% right in sign). RPBE met it. Trends between faces are barely tested. No measured case had a halogen, a precursor or a large ligand, or was on Mo or a silicide.", "A random 162 steps were searched again on PET-MAD alone, about three times as hard and from another seed. In rev-vdW-DF2 its top was over 0.1 eV lower (about 14% of a typical barrier) in 24, and that much higher in 11. Only 10 of the lower ones were converged saddles that lead to the products, and those were at most 0.5 eV lower.", "As a test of the program alone, VASP made r²SCAN+rVV10 single points on the same structures for 1099 steps of smaller fragments without spin. Its barriers differed from our DFT code's by a mean 0.004 eV (0.6% of their mean size), and by at most 0.03."], "outcome": "The top is a saddle that was converged on DFT's forces, with a negative curvature along its mode. DFT relaxations from its two sides gave the structures before and after it. Those could stop at 0.05 eV/Å, so either may be a shelf and no true minimum.", "top_above_the_reactants_eV": {"rev-vdW-DF2": 0.01, "r²SCAN+rVV10": 0.06, "optB88-vdW": 0.02, "RPBE": 0.05, "range": "0.05 eV, of values near zero (0.05 eV without RPBE)"}, "top_above_the_free_molecule_eV": {"rev-vdW-DF2": -1.01, "r²SCAN+rVV10": -1.05, "optB88-vdW": -1.04, "RPBE": 0.37, "range": "1.42 eV, 164% of their mean size (0.04 eV without RPBE)", "signs": "differ, but only by RPBE's"}, "reaction_energy_eV": {"rev-vdW-DF2": -1.38, "r²SCAN+rVV10": -1.38, "optB88-vdW": -1.38, "RPBE": -1.09, "range": "0.29 eV, 22% of their mean size (0.00 eV without RPBE)", "signs": "agree"}, "rates": {"about": "By transition-state theory, at kT/h over the highest in free energy of the top and the two sides, with no tunnelling, diffusion or count of equivalent paths. Where two fragments meet, a constant is per site, and is to be multiplied by both coverages. The adsorbate's atoms vibrate harmonically on a rigid slab, with imaginary modes and those under 50 cm⁻¹ raised to that, which understates the entropy of what is loosely bound.", "°C": [200, 300, 400], "forward": {"rev-vdW-DF2_zero_point_change_to_the_top_eV": -0.02, "rev-vdW-DF2_prefactor_over_the_top_at_300_°C_per_s": "6.3e+12", "log10_rate_constant_per_s": {"rev-vdW-DF2": [12.9, 12.9, 12.9], "r²SCAN+rVV10": [12.4, 12.5, 12.5], "optB88-vdW": [12.8, 12.8, 12.8], "RPBE": [12.4, 12.5, 12.6], "range": [0.5, 0.4, 0.4], "range_without_RPBE": [0.5, 0.4, 0.4]}}, "backward": {"rev-vdW-DF2_zero_point_change_to_the_top_eV": 0.02, "rev-vdW-DF2_prefactor_over_the_top_at_300_°C_per_s": "6.7e+12", "log10_rate_constant_per_s": {"rev-vdW-DF2": [-2.3, 0.3, 2.2], "r²SCAN+rVV10": [-2.8, -0.1, 1.8], "optB88-vdW": [-2.3, 0.3, 2.2], "RPBE": [0.4, 2.6, 4.1], "range": [3.2, 2.7, 2.3], "range_without_RPBE": [0.5, 0.4, 0.4]}}, "from_the_gas": {"about": "Of an ideal gas that is trapped at every collision, and then either leaves or takes this step, on 15 sites a nm².", "collisions_per_site_and_s_at_10_Pa": [4800.0, 4400.0, 4000.0], "log10_chance_per_collision": {"rev-vdW-DF2": [0.0, 0.0, 0.0], "r²SCAN+rVV10": [0.0, 0.0, 0.0], "optB88-vdW": [0.0, 0.0, 0.0], "RPBE": [-8.0, -7.2, -6.5], "range": [8.0, 7.2, 6.5], "range_without_RPBE": [0.0, 0.0, 0.0]}}}, "in_rev-vdW-DF2": {"apart": {"SiBr3CH3*": "Br to 1 Mo (×3)", "Br*": "Br to 3 Mo", "SiBr2CH3*": "Br to 3 Mo; Br to 2 Mo"}, "along_the_path": {"before": {"eV_against_the_top_on_the_structures_mesh": -0.01, "parting_Si5–Br7_Å": 2.3, "bonded": "Br to 1 Mo (×3)"}, "top": {"eV_against_the_top_on_the_structures_mesh": 0.0, "parting_Si5–Br7_Å": 2.39, "bonded": "Br to 1 Mo (×3)"}, "after": {"eV_against_the_top_on_the_structures_mesh": -5.15, "parting_Si5–Br7_Å": 3.83, "bonded": "Si to 4 Mo; Br to 3 Mo (×3)"}}, "at_the_top": {"bonds_to_the_slab_Å": {"Br6–Mo(s)": [2.75], "Br7–Mo(s)": [2.74], "Br8–Mo(s)": [2.75]}, "own_bonds_Å": {"C1–H2": 1.1, "C1–H3": 1.1, "C1–H4": 1.1, "C1–Si5": 1.88, "Si5–Br6": 2.31, "Si5–Br7": 2.39, "Si5–Br8": 2.31}, "bader_charge_e": -0.32, "bader_charges_e": {"C1": -0.73, "H2": 0.04, "H3": 0.04, "H4": 0.04, "Si5": 2.06, "Br6": -0.61, "Br7": -0.56, "Br8": -0.62}, "work_function_eV": {"clean": 4.84, "with_it": 3.52}, "d_band_centre_of_the_bonded_atoms_when_clean_eV": -0.21, "largest_move_of_a_slab_atom_Å": 0.07, "wavenumbers_cm-1": "57i 27 33 36 60 71 73 90 97 112 120 129 171 319 355 677 725 745 1217 1390 1392 2946 3032 3036", "structure_Å": "C1 0.00 0.00 5.47; H2 0.95 0.43 5.83; H3 -0.09 -1.03 5.83; H4 -0.84 0.59 5.87; Si5 -0.03 0.02 3.60; Br6 -2.02 -0.84 2.81; Br7 1.72 -1.21 2.54; Br8 0.11 2.18 2.81; Mo(s) -1.83 -0.66 0.07; Mo(s) 0.89 -0.63 0.00; Mo(s) 0.01 1.95 0.07"}}, "notes": ["SiBr3CH3* is taken as it lands from the gas, with no full bond from its Si to the slab. A form with one may be much lower, and may be the one in which it lands on another face.", "Past the top further bonds part, to give SiCH3* + 3 Br*, so the path doesn't end at the equation's products, and any backward rate follows only from detailed balance.", "In RPBE the reactant lies above the free molecule at this structure, so that method's rates here mean little."], "run_times": ["a search for a fragment's poses with the learned potential PET-MAD (72 atoms): 412 s on 16 vCPUs (Intel Xeon).", "a search for a step's saddles with the learned potential PET-MAD (72 atoms): 1,121 s on 16 vCPUs (Intel Xeon).", "rev-vdW-DF2 search for a saddle and its ends in our DFT code, with the learned potential PET-MAD choosing the steps, 2 runs (72 atoms): 638 to 1,278 s each on 16 vCPUs (AMD EPYC).", "rev-vdW-DF2 relaxation of a slab in our DFT code (64 atoms): 29 s on 16 vCPUs (AMD EPYC).", "rev-vdW-DF2 single point on a slab in our DFT code, with a search for lower electronic states, 3 runs (64 to 72 atoms): 20 to 353 s each on 16 vCPUs (AMD EPYC).", "r²SCAN+rVV10 single point on a slab in our DFT code, with a search for lower electronic states, 2 runs (64 to 72 atoms): 166 to 173 s each on 16 vCPUs (AMD EPYC).", "optB88-vdW single point on a slab in our DFT code, with a search for lower electronic states, 2 runs (64 to 72 atoms): 41 to 55 s each on 16 vCPUs (AMD EPYC).", "RPBE single point on a slab in our DFT code, with a search for lower electronic states, 2 runs (64 to 72 atoms): 45 to 76 s each on 16 vCPUs (AMD EPYC, Intel Xeon).", "searches for saddles and their ends with a learned potential, and not DFT (72 atoms): 21 s on one shared H100.", "rev-vdW-DF2 force constants of an adsorbate by finite differences in our DFT code, 2 runs (72 atoms): 424 to 492 s each on 16 vCPUs (AMD EPYC, Intel Xeon)."]}